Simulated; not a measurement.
{"formula": "CuSeO4", "space_group": "C222_1", "property": "orbital make-up of the electronic states", "method": {"name": "r²SCAN+U (U = 3 eV on Cu), with Löwdin's projections of the states", "program": "our DFT code", "known_error": "In our tests on eleven compounds of Cr to Ni, VASP's U, which acts on other orbitals than our DFT code's, gave the d states 1 to 9 points more of the valence edge, in one made the lowest empty state another band's, and moved the d states' centre up by up to 0.4 eV and the anion's p down by up to 0.6 in the five where those were compared, while another choice of orbitals often changes a share by 10 to 60% of itself."}, "notes": ["Our DFT code projects the states on free atoms' orbitals, made orthogonal by Löwdin's method, and our own script averages over energy, so counts and shares are approximate.", "A shell's centre is the mean energy of the middle 80% of its filled states, over all its element's atoms, and its marks are the means around their 10% and 90% points. Its count includes its share of the bonds, so a formally empty shell has one too.", "What a shell has below the lowest energy that is counted, as in the 2s bands of N, O and F, is left out, so its count can be short.", "Energies are from the valence-band top, and states are counted down to −12 eV. A shell may have gaps between its marks, so its centre is a mean and needn't be a level. Weight in a distant band can pull a mark far out, and the centre too.", "The U lowers the filled states of the shell that it acts on and raises the empty ones, so these figures depend on its size.", "The shares of the highest filled and the lowest empty state are means over any states that are degenerate with them. Those within 0.3 eV can differ, since a flatter band nearby can outweigh that state.", "The rest of the states lies in shells that aren't named, such as most elements' outer s, or in no orbital, as between the atoms. Most metals' empty p shells aren't projected on, so their neighbours' counts and shares take in part of that weight.", "These states are calculated without spin–orbit coupling, which would split Se 4p.", "The remaining notes are on the crystal's structure and ground state.", "In our tests on ten oxides and oxychlorides of divalent Cu, the gap in r²SCAN with a U missed measured ones by 0.4 eV on average, and was from 1.0 too narrow to 0.4 too wide.", "r²SCAN+U can choose the wrong magnetic order, or give one to a crystal that really has none."], "caution": "The crystal's structure or ground state is in some doubt; see the notes after the results.", "values": {"filled_shells": {"Cu 3d": {"electrons_per_atom": 9.2, "centre_eV": -3.03, "lower_mark_eV": -5.3, "upper_mark_eV": -1.0}, "Se 4p": {"electrons_per_atom": 1.4, "centre_eV": -5.61, "lower_mark_eV": -6.7, "upper_mark_eV": -2.6}, "O 2p": {"electrons_per_atom": 4.9, "centre_eV": -2.53, "lower_mark_eV": -6.6, "upper_mark_eV": -0.4}}, "shares_within_0.3_eV_of_the_valence_band_top_percent": {"O 2p": 83, "Cu 3d": 15, "the rest": 1}, "shares_within_0.3_eV_of_the_conduction_band_bottom_percent": {"Cu 3d": 70, "O 2p": 23, "Se 4p": 1, "the rest": 5}, "shares_of_the_highest_filled_state_percent": {"O 2p": 86, "Cu 3d": 13, "the rest": 1}, "shares_of_the_lowest_empty_state_percent": {"Cu 3d": 72, "O 2p": 20, "Se 4p": 3, "the rest": 5}, "other_spins_edge_below_the_valence_band_top_eV": 0.02, "other_spins_edge_above_the_conduction_band_bottom_eV": 1.54, "top_and_bottom_have_opposite_spins": true}, "structure": {"cell": {"a": 5.353, "b": 8.155, "c": 7.693}, "sites": [["Cu", "4b", 0, 0.205, 0.25], ["Se", "4a", 0.3938, 0, 0], ["O", "8c", 0.0718, 0.3403, 0.0469], ["O", "8c", 0.2212, 0.032, 0.1734]], "relaxed_in": "r²SCAN+U (U = 3 eV on Cu)", "starting_structure": "a calculated one from the Alexandria database"}, "ground_state": {"method": "r²SCAN+U", "program": "our DFT code", "energy_above_hull_meV_per_atom": 56, "magnetic_order": "ferromagnetic", "kind_of_order_is_decided_in_this_method": false}, "notes_on_the_results": {"notes": ["The remaining notes are on the crystal's structure and ground state.", "The crystal lies 56 meV per atom above another structure of this formula, one from the Materials Project in space group Pnma.", "The magnetic order is undecided, since the lowest states are too close to rank with confidence.", "The gap depends on the order: in r²SCAN+U and on the same k-points, another state, with opposed spins and no net moment, has a gap that is 0.16 eV wider.", "The electrons with a U may settle in several states, and this is the lowest that a search found in this cell."]}, "run_times": {"this_property": ["Our DFT code, r²SCAN+U single point with density of states (12 atoms, 144 k-points, 1,352-point k-mesh for the density of states, spin-polarised): 2.0 min on 16 vCPUs (Intel Xeon)."]}}